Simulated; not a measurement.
{"formula": "Mn2FeAlC", "space_group": "P4/mmm", "property": "orbital make-up of the electronic states", "method": {"name": "r²SCAN, with Löwdin's projections of the states", "program": "our DFT code", "known_error": "In our tests on 61 crystals, our DFT code and VASP agreed within 0.05 eV on a centre and 1 point on a share nine times in ten, but another choice of orbitals often changes a share by 10 to 60% of itself, and typically moves a centre by 0.1 eV, or by 0.3 for an early metal's d and 0.7 for a metal's p."}, "notes": ["Our DFT code projects the states on free atoms' orbitals, made orthogonal by Löwdin's method, and our own script averages over energy, so counts and shares are approximate.", "A shell's centre is the mean energy of the middle 80% of its filled states, over all its element's atoms, and its marks are the means around their 10% and 90% points. Its count includes its share of the bonds, so a formally empty shell has one too.", "Energies are from the Fermi level, and states are counted down to −12 eV, or −17 for Al 3p and C 2p. A shell may have gaps between its marks, so its centre is a mean and needn't be a level. Weight in a distant band can pull a mark far out, and the centre too.", "Densities of states are of both spins, and are converged to about 5%, except beside narrow peaks and in dips. Those at the Fermi level are averaged over about 0.1 eV, so beside a steep edge they take in its tail.", "The rest of the states lies in shells that aren't named, such as most elements' outer s, or in no orbital, as between the atoms. Most metals' empty p shells aren't projected on, so their neighbours' counts and shares take in part of that weight.", "The remaining notes are on the crystal's structure and ground state.", "r²SCAN puts the magnetic metals Cr, Fe and Co too low in energy beside many of their compounds, so one that has been made can seem unstable, most of all where that element is among its competing phases.", "r²SCAN can give a metal moments that are too large, or that the real one lacks, and can choose the wrong order."], "caution": "The crystal's structure or ground state is in some doubt; see the notes after the results.", "structure": {"cell": {"a": 3.975, "c": 3.778}, "sites": [["Mn", "2e", 0, 0.5, 0.5], ["Fe", "1a", 0, 0, 0], ["Al", "1c", 0.5, 0.5, 0], ["C", "1b", 0, 0, 0.5]], "relaxed_in": "r²SCAN", "starting_structure": "a calculated one from the Open Quantum Materials Database"}, "values": {"filled_shells": {"Mn 3d": {"electrons_per_atom": 5.6, "centre_eV": -2.95, "lower_mark_eV": -5.3, "upper_mark_eV": -1.0}, "Fe 3d": {"electrons_per_atom": 6.6, "centre_eV": -2.84, "lower_mark_eV": -5.5, "upper_mark_eV": -0.9}, "Al 3p": {"electrons_per_atom": 2.6, "centre_eV": -3.53, "lower_mark_eV": -6.8, "upper_mark_eV": -1.2}, "C 2p": {"electrons_per_atom": 3.6, "centre_eV": -5.23, "lower_mark_eV": -7.4, "upper_mark_eV": -2.1}}, "states_at_the_fermi_level_per_eV_per_atom": 0.32, "mean_states_per_eV_per_atom_in_ranges_from_the_fermi_level": {"−1.5 to 0 eV": 0.59, "−0.3 to 0 eV": 0.32, "0 to 0.3 eV": 0.38, "0 to 1.5 eV": 0.67}, "shares_at_the_fermi_level_percent": {"Mn 3d": 49, "Fe 3d": 24, "C 2p": 8, "Al 3p": 8, "the rest": 10}, "states_at_the_fermi_level_per_eV_per_atom_of_its_element": {"Mn 3d": 0.39, "Fe 3d": 0.38, "Al 3p": 0.13, "C 2p": 0.13}}, "ground_state": {"method": "r²SCAN", "program": "our DFT code", "energy_above_hull_meV_per_atom": 38, "magnetic_order": "antiferromagnetic"}, "notes_on_the_results": {"notes": ["Within 1.5 eV of the Fermi level the density of states, per eV and atom and averaged over about 0.1 eV, is highest (0.91) at +0.70 eV. Within 1.5 eV of the Fermi level it is lowest (0.31) at −0.25 eV.", "The remaining notes are on the crystal's structure and ground state.", "In its magnetic order, a distortion strains the crystal by up to 1.0% and shifts atoms by up to 0.07 Å, which is averaged out in the structure that is given."]}, "run_times": {"this_property": ["Our DFT code, r²SCAN single point with density of states (20 atoms, 256 k-points, 1,568-point k-mesh for the density of states, spin-polarised): 1.9 min on 16 vCPUs (AMD EPYC)."]}}